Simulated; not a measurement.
{"series": "Responses to fields and strains: HfO2 with 4 La on cation sites and 2 anion vacancies, in a cell of 32 formula units, stress-free", "what_changes": "the dopants' arrangement", "about": "These values are gathered from the members' own records, and the series may have further members that aren't given here. A pair of members is compared in the methods that have both. The methods disagree on it if two put it in opposite orders, each by more than any stated margin, and it's otherwise too close to tell if one is within that margin. Signs are counted likewise. A percentage is null where the mean size is within the margin. Agreement between methods doesn't show that they're right.", "quantities": [{"quantity": "the polar phase's mean static permittivity", "methods_and_checks": ["DFT, for one domain at 0 K, from structures that the learned potential PET-MAD proposed. Each functional has its own relaxations. Against measurements, the static permittivity of stress-free cells in r²SCAN+rVV10 had errors of −31 to +145% (8 values) in HfO2 and its alloys and −11 to +27% (6 values) in ZrO2 and its alloys."], "members": [{"member": "in quasi-random arrangement 1", "note": "In LDA and HSE06 the polar cell lies 25% of the way from the pure phase to the antipolar phase, so its piezoelectric constants can be far from an undistorted one's.", "r²SCAN+rVV10": 23.7, "r²SCAN": 24.6, "PBEsol": 25.1, "LDA": 23.9, "HSE06": 24.2}, {"member": "in quasi-random arrangement 2", "note": "In r²SCAN, PBEsol, LDA and HSE06 the polar cell lies 27 to 30% of the way from the pure phase to the tetragonal phase, so its piezoelectric constants can be far from an undistorted one's. Of two searches for the stress-free polar phase, before any neutral vacancy was added, the less distorted cell was kept, which lay 24% of the way to another phase or variant. The other, at 34%, was 24 meV per formula unit lower in r²SCAN+rVV10.", "r²SCAN+rVV10": 32.9, "r²SCAN": 29.3, "PBEsol": 28.3, "LDA": 26.8, "HSE06": 26.6}, {"member": "in quasi-random arrangement 3", "note": "In LDA the polar cell lies 26% of the way from the pure phase to the tetragonal phase, so its piezoelectric constants can be far from an undistorted one's.", "r²SCAN+rVV10": 24.2, "r²SCAN": 24.9, "PBEsol": 25.2, "LDA": 26.2, "HSE06": 24.5}, {"member": "clustered on neighbouring sites", "note": "In every method the polar cell lies 27 to 33% of the way from the pure phase to the tetragonal phase, so its piezoelectric constants can be far from an undistorted one's.", "r²SCAN+rVV10": 27.0, "r²SCAN": 27.3, "PBEsol": 29.4, "LDA": 36.5, "HSE06": 26.7}, {"member": "filling adjacent cation planes in turn, normal to the polar phase's a axis", "r²SCAN+rVV10": 23.5, "r²SCAN": 24.1, "PBEsol": 25.0, "LDA": 24.4, "HSE06": 23.4}, {"member": "filling adjacent cation planes in turn, normal to the polar phase's b axis", "r²SCAN+rVV10": 23.1, "r²SCAN": 24.0, "PBEsol": 24.7, "LDA": 26.2, "HSE06": 23.5}, {"member": "filling adjacent cation planes in turn, normal to the polar phase's c axis", "note": "In every method the polar cell lies 31 to 32% of the way from the pure phase to the antipolar phase, so its piezoelectric constants can be far from an undistorted one's.", "r²SCAN+rVV10": 22.8, "r²SCAN": 23.6, "PBEsol": 24.2, "LDA": 23.0, "HSE06": 22.8}], "agreement": {"margin": 0.3, "all methods": {"on_each_member's_sign": {"agree": 7, "disagree": 0}, "on_each_pair's_order": {"agree": 13, "disagree": 4, "too_close_to_tell": 4}}, "r²SCAN against r²SCAN+rVV10": {"on_each_member's_sign": {"agree": 7, "disagree": 0}, "on_each_pair's_order": {"agree": 17, "disagree": 0, "too_close_to_tell": 4}, "mean_difference": 0.0857, "mean_absolute_difference_as_percent_of_the_mean_size": 4.4, "mean_absolute_difference_in_changes_between_members_as_percent_of_their_mean_size": 38.4}, "PBEsol against r²SCAN+rVV10": {"on_each_member's_sign": {"agree": 7, "disagree": 0}, "on_each_pair's_order": {"agree": 15, "too_close_to_tell": 5}, "mean_difference": 0.671, "mean_absolute_difference_as_percent_of_the_mean_size": 7.8, "mean_absolute_difference_in_changes_between_members_as_percent_of_their_mean_size": 57.5}, "LDA against r²SCAN+rVV10": {"on_each_member's_sign": {"agree": 7, "disagree": 0}, "on_each_pair's_order": {"agree": 15, "disagree": 3, "too_close_to_tell": 3}, "mean_difference": 1.4, "mean_absolute_difference_as_percent_of_the_mean_size": 12.4, "mean_absolute_difference_in_changes_between_members_as_percent_of_their_mean_size": 140.2}, "HSE06 against r²SCAN+rVV10": {"on_each_member's_sign": {"agree": 7, "disagree": 0}, "on_each_pair's_order": {"agree": 16, "disagree": 0, "too_close_to_tell": 5}, "mean_difference": -0.786, "mean_absolute_difference_as_percent_of_the_mean_size": 4.5, "mean_absolute_difference_in_changes_between_members_as_percent_of_their_mean_size": 57.2}}}, {"quantity": "the polar phase's e33, in C/m²", "methods_and_checks": ["DFT, for one domain at 0 K, from structures that the learned potential PET-MAD proposed. Each functional has its own relaxations. Signs are for an axis along the polarisation, as counted from the fluorite structure. This quantity wasn't checked against measurements in HfO2 or ZrO2."], "members": [{"member": "in quasi-random arrangement 1", "note": "In LDA and HSE06 the polar cell lies 25% of the way from the pure phase to the antipolar phase, so its piezoelectric constants can be far from an undistorted one's.", "r²SCAN": -0.3, "PBEsol": -0.27, "LDA": -0.21, "HSE06": -0.09}, {"member": "in quasi-random arrangement 2", "note": "In r²SCAN, PBEsol, LDA and HSE06 the polar cell lies 27 to 30% of the way from the pure phase to the tetragonal phase, so its piezoelectric constants can be far from an undistorted one's. Of two searches for the stress-free polar phase, before any neutral vacancy was added, the less distorted cell was kept, which lay 24% of the way to another phase or variant. The other, at 34%, was 24 meV per formula unit lower in r²SCAN+rVV10.", "r²SCAN": -1.74, "PBEsol": -1.06}, {"member": "in quasi-random arrangement 3", "note": "In LDA the polar cell lies 26% of the way from the pure phase to the tetragonal phase, so its piezoelectric constants can be far from an undistorted one's.", "r²SCAN": -0.78, "PBEsol": -0.68, "LDA": -0.29}, {"member": "clustered on neighbouring sites", "note": "In every method the polar cell lies 27 to 33% of the way from the pure phase to the tetragonal phase, so its piezoelectric constants can be far from an undistorted one's.", "r²SCAN": -0.84, "PBEsol": -0.73, "HSE06": -0.57}, {"member": "filling adjacent cation planes in turn, normal to the polar phase's a axis", "r²SCAN": -0.67, "PBEsol": -0.65, "LDA": -0.55, "HSE06": -0.68}, {"member": "filling adjacent cation planes in turn, normal to the polar phase's b axis", "r²SCAN": -1.46, "PBEsol": -1.44, "LDA": -2.26, "HSE06": -1.43}, {"member": "filling adjacent cation planes in turn, normal to the polar phase's c axis", "note": "In every method the polar cell lies 31 to 32% of the way from the pure phase to the antipolar phase, so its piezoelectric constants can be far from an undistorted one's.", "r²SCAN": -0.91, "PBEsol": -0.92, "LDA": -1.02, "HSE06": -0.93}]}, {"quantity": "the polar phase's d33 with its plane clamped, in pm/V", "methods_and_checks": ["DFT, for one domain at 0 K, from structures that the learned potential PET-MAD proposed. Each functional has its own relaxations. Signs are for an axis along the polarisation, as counted from the fluorite structure. This quantity wasn't checked against measurements in HfO2 or ZrO2."], "members": [{"member": "in quasi-random arrangement 1", "note": "In LDA and HSE06 the polar cell lies 25% of the way from the pure phase to the antipolar phase, so its piezoelectric constants can be far from an undistorted one's.", "r²SCAN": -0.88, "PBEsol": -0.62, "LDA": -0.32, "HSE06": 0.16}, {"member": "in quasi-random arrangement 2", "note": "In r²SCAN, PBEsol, LDA and HSE06 the polar cell lies 27 to 30% of the way from the pure phase to the tetragonal phase, so its piezoelectric constants can be far from an undistorted one's. Of two searches for the stress-free polar phase, before any neutral vacancy was added, the less distorted cell was kept, which lay 24% of the way to another phase or variant. The other, at 34%, was 24 meV per formula unit lower in r²SCAN+rVV10.", "r²SCAN": -5.17, "PBEsol": -2.98, "LDA": -2.56, "HSE06": -2.64}, {"member": "in quasi-random arrangement 3", "note": "In LDA the polar cell lies 26% of the way from the pure phase to the tetragonal phase, so its piezoelectric constants can be far from an undistorted one's.", "r²SCAN": -2.04, "PBEsol": -1.85, "LDA": -0.42, "HSE06": -2.18}, {"member": "clustered on neighbouring sites", "note": "In every method the polar cell lies 27 to 33% of the way from the pure phase to the tetragonal phase, so its piezoelectric constants can be far from an undistorted one's. The polar phase's softest strain has a modulus of 61 GPa in r²SCAN+rVV10, 59 GPa in r²SCAN, 52 GPa in PBEsol, 29 GPa in LDA and 56 GPa in HSE06, so the constants d that involve it are uncertain.", "r²SCAN": -2.25, "PBEsol": -2.0, "LDA": -2.09, "HSE06": -1.48}, {"member": "filling adjacent cation planes in turn, normal to the polar phase's a axis", "r²SCAN": -1.7, "PBEsol": -1.7, "LDA": -1.24, "HSE06": -1.72}, {"member": "filling adjacent cation planes in turn, normal to the polar phase's b axis", "r²SCAN": -4.28, "PBEsol": -4.29, "LDA": -7.05, "HSE06": -4.15}, {"member": "filling adjacent cation planes in turn, normal to the polar phase's c axis", "note": "In every method the polar cell lies 31 to 32% of the way from the pure phase to the antipolar phase, so its piezoelectric constants can be far from an undistorted one's.", "r²SCAN": -2.6, "PBEsol": -2.7, "LDA": -2.87, "HSE06": -2.6}]}, {"quantity": "the tetragonal phase's mean static permittivity", "methods_and_checks": ["DFT, for one domain at 0 K, from structures that the learned potential PET-MAD proposed. Each functional has its own relaxations. Against measurements, the static permittivity of stress-free cells in r²SCAN+rVV10 had errors of −31 to +145% (8 values) in HfO2 and its alloys and −11 to +27% (6 values) in ZrO2 and its alloys."], "members": [{"member": "in quasi-random arrangement 1", "note": "In r²SCAN+rVV10 it's nearer to the cubic phase than to the tetragonal one. In every method the tetragonal cell has distorted with the cell's own period, and only 43 to 62% of the Hf and Zr that could have eight bonds keep them. That can halve its permittivity. The tetragonal phase's ions don't respond linearly to fields of ±1 MV/cm in r²SCAN+rVV10, so its linear values may hold only for much smaller ones.", "r²SCAN+rVV10": 33.7, "r²SCAN": 31.2, "PBEsol": 34.0, "LDA": 35.3, "HSE06": 30.9}, {"member": "in quasi-random arrangement 2", "note": "In every method the tetragonal cell has distorted with the cell's own period, and only 19 to 29% of the Hf and Zr that could have eight bonds keep them. That can halve its permittivity.", "r²SCAN+rVV10": 30.3, "r²SCAN": 30.4, "PBEsol": 32.5, "LDA": 28.1, "HSE06": 28.7}, {"member": "in quasi-random arrangement 3", "note": "In every method the tetragonal cell has distorted with the cell's own period, and only 33 to 38% of the Hf and Zr that could have eight bonds keep them. That can halve its permittivity.", "r²SCAN+rVV10": 29.0, "r²SCAN": 30.9, "PBEsol": 30.0, "LDA": 27.7, "HSE06": 28.4}, {"member": "clustered on neighbouring sites", "note": "In every method the tetragonal cell has distorted with the cell's own period, and only 14 to 19% of the Hf and Zr that could have eight bonds keep them. That can halve its permittivity.", "r²SCAN+rVV10": 27.1, "r²SCAN": 29.0, "PBEsol": 29.0, "LDA": 27.4, "HSE06": 27.8}, {"member": "filling adjacent cation planes in turn, normal to the polar phase's a axis", "note": "In every method the tetragonal cell has distorted with the cell's own period, and only 29 to 43% of the Hf and Zr that could have eight bonds keep them. That can halve its permittivity. The tetragonal phase's ions don't respond linearly to fields of ±1 MV/cm in r²SCAN+rVV10, so its linear values may hold only for much smaller ones.", "r²SCAN+rVV10": 35.9, "PBEsol": 32.1, "LDA": 27.6, "HSE06": 29.0}, {"member": "filling adjacent cation planes in turn, normal to the polar phase's b axis", "note": "In every method the tetragonal cell has distorted with the cell's own period, and only 33% of the Hf and Zr that could have eight bonds keep them. That can halve its permittivity.", "r²SCAN+rVV10": 28.6, "r²SCAN": 30.2, "PBEsol": 30.8, "LDA": 28.9, "HSE06": 29.8}, {"member": "filling adjacent cation planes in turn, normal to the polar phase's c axis", "note": "In every method the tetragonal cell has distorted with the cell's own period, and only 29 to 43% of the Hf and Zr that could have eight bonds keep them. That can halve its permittivity. In r²SCAN+rVV10 the tetragonal cell would deform if it were wholly free, so its permittivity is only that of a held cell. The other methods weren't tested for that. The tetragonal phase's atoms moved further after its cell was relaxed, which leaves a stress of 0.3 GPa in r²SCAN+rVV10.", "LDA": 27.5, "HSE06": 29.0}]}, {"quantity": "the monoclinic phase's mean static permittivity", "methods_and_checks": ["DFT, for one domain at 0 K, from structures that the learned potential PET-MAD proposed. Each functional has its own relaxations. Against measurements, the static permittivity of stress-free cells in r²SCAN+rVV10 had errors of −31 to +145% (8 values) in HfO2 and its alloys and −11 to +27% (6 values) in ZrO2 and its alloys."], "members": [{"member": "in quasi-random arrangement 1", "r²SCAN+rVV10": 18.5, "r²SCAN": 19.0, "PBEsol": 19.4, "LDA": 18.4, "HSE06": 18.3}, {"member": "in quasi-random arrangement 2", "r²SCAN+rVV10": 20.6, "r²SCAN": 21.4, "PBEsol": 21.4, "LDA": 20.5, "HSE06": 19.8}, {"member": "in quasi-random arrangement 3", "r²SCAN+rVV10": 19.8, "r²SCAN": 19.9, "PBEsol": 20.1, "LDA": 19.0, "HSE06": 18.9}, {"member": "clustered on neighbouring sites", "note": "In HSE06 the monoclinic cell lies 26% of the way from the pure phase to the tetragonal phase, so its permittivity can be far from an undistorted one's.", "r²SCAN+rVV10": 20.9, "r²SCAN": 22.0, "PBEsol": 21.6, "LDA": 19.9, "HSE06": 20.2}, {"member": "filling adjacent cation planes in turn, normal to the polar phase's a axis", "r²SCAN+rVV10": 19.3, "r²SCAN": 19.6, "PBEsol": 20.6, "LDA": 19.0, "HSE06": 19.0}, {"member": "filling adjacent cation planes in turn, normal to the polar phase's b axis", "r²SCAN+rVV10": 19.4, "r²SCAN": 20.0, "PBEsol": 20.3, "LDA": 19.2, "HSE06": 19.2}, {"member": "filling adjacent cation planes in turn, normal to the polar phase's c axis", "r²SCAN+rVV10": 19.4, "r²SCAN": 20.0, "PBEsol": 20.7, "LDA": 19.5, "HSE06": 19.2}], "agreement": {"margin": 0.2, "all methods": {"on_each_member's_sign": {"agree": 7, "disagree": 0}, "on_each_pair's_order": {"agree": 14, "disagree": 5, "too_close_to_tell": 2}}, "r²SCAN against r²SCAN+rVV10": {"on_each_member's_sign": {"agree": 7, "disagree": 0}, "on_each_pair's_order": {"agree": 16, "disagree": 0, "too_close_to_tell": 5}, "mean_difference": 0.571, "mean_absolute_difference_as_percent_of_the_mean_size": 2.9, "mean_absolute_difference_in_changes_between_members_as_percent_of_their_mean_size": 40.2}, "PBEsol against r²SCAN+rVV10": {"on_each_member's_sign": {"agree": 7, "disagree": 0}, "on_each_pair's_order": {"agree": 14, "disagree": 2, "too_close_to_tell": 5}, "mean_difference": 0.886, "mean_absolute_difference_as_percent_of_the_mean_size": 4.5, "mean_absolute_difference_in_changes_between_members_as_percent_of_their_mean_size": 42.2}, "LDA against r²SCAN+rVV10": {"on_each_member's_sign": {"agree": 7, "disagree": 0}, "on_each_pair's_order": {"agree": 14, "disagree": 2, "too_close_to_tell": 5}, "mean_difference": -0.343, "mean_absolute_difference_as_percent_of_the_mean_size": 1.9, "mean_absolute_difference_in_changes_between_members_as_percent_of_their_mean_size": 48.0}, "HSE06 against r²SCAN+rVV10": {"on_each_member's_sign": {"agree": 7, "disagree": 0}, "on_each_pair's_order": {"agree": 15, "disagree": 2, "too_close_to_tell": 4}, "mean_difference": -0.471, "mean_absolute_difference_as_percent_of_the_mean_size": 2.4, "mean_absolute_difference_in_changes_between_members_as_percent_of_their_mean_size": 37.3}}}]}